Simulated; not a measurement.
{"formula": "Li5SbO4", "space_group": "P2_1/m", "property": "electric field gradients and quadrupole couplings", "method": {"name": "r²SCAN", "program": "dft", "known_error": "In our tests on 74 crystals, 83 quadrupole couplings of various elements lay typically 10% from the measured ones, and within 25% four times in five, though small ones can be far off."}, "notes": ["The gradients are for atoms at rest. Vzz is the tensor's principal value of largest size. A coupling is the size of eQVzz/h, for the isotope's tabulated quadrupole moment Q (Stone, IAEA, INDC(NDS)-0833, 2021). A site's number counts its element's sites in the structure's order.", "Spin–orbit coupling is left out, which can move the gradients at and beside Sb. In our tests it moved some heavy elements' by next to nothing, and Bi's in Bi₂Se₃ by over half.", "The remaining notes are on the crystal's structure and ground state.", "The gap in r²SCAN is typically 20 to 30% too narrow, by our tests."], "values": {"sites": {"Li1": {"Vzz_1e21_V_per_m2": -0.47, "asymmetry": 0.76, "isotope": "7Li", "quadrupole_coupling_size_MHz": 0.452, "highest_NQR_line_MHz": 0.246}, "Li2": {"Vzz_1e21_V_per_m2": 0.172, "asymmetry": 0.7, "isotope": "7Li", "quadrupole_coupling_size_MHz": 0.166, "highest_NQR_line_MHz": 0.089}, "Li3": {"Vzz_1e21_V_per_m2": 0.42, "asymmetry": 0.45, "isotope": "7Li", "quadrupole_coupling_size_MHz": 0.409, "highest_NQR_line_MHz": 0.211}, "Sb": {"Vzz_1e21_V_per_m2": -35.4, "asymmetry": 0.21, "Vzz_axis": "at 58° to its shortest bond (to O)", "isotope": "121Sb", "quadrupole_coupling_size_MHz": 465, "highest_NQR_line_MHz": 138}, "O1": {"Vzz_1e21_V_per_m2": -1.38, "asymmetry": 0.49, "isotope": "17O", "quadrupole_coupling_size_MHz": 0.854, "highest_NQR_line_MHz": 0.246}, "O2": {"Vzz_1e21_V_per_m2": 7.42, "asymmetry": 0.05, "isotope": "17O", "quadrupole_coupling_size_MHz": 4.59, "highest_NQR_line_MHz": 1.38}, "O3": {"Vzz_1e21_V_per_m2": 6.97, "asymmetry": 0.13, "isotope": "17O", "quadrupole_coupling_size_MHz": 4.31, "highest_NQR_line_MHz": 1.29}}}, "structure": {"cell": {"a": 5.016, "b": 5.92, "c": 7.692, "beta": 102.85}, "sites": [["Li", "2e", 0.171, 0.25, 0.2158], ["Li", "4f", 0.2601, 0.0118, 0.5347], ["Li", "4f", 0.3287, 0.5183, 0.8909], ["Sb", "2e", 0.8298, 0.25, 0.7837], ["O", "2e", 0.3918, 0.25, 0.0491], ["O", "2e", 0.5398, 0.25, 0.5602], ["O", "4f", 0.0176, 0.5025, 0.6993]], "relaxed_in": "r²SCAN", "starting_structure": "a calculated one from the Alexandria database"}, "ground_state": {"method": "r²SCAN", "program": "dft", "energy_above_hull_meV_per_atom": 72, "magnetic_order": "none"}, "notes_on_the_results": {"notes": ["By Löwdin's projections, Sb's p orbital along the axis of Vzz holds 0.96 electrons, and the two across it 0.61 each on average. These counts move charge from anions to cations, so they compare only between sites with like neighbours, and to about 0.03 electron. In our tests such counts followed large changes of a gradient, but not always those of about 10%."]}, "run_times": {"this_property": ["r²SCAN single point with electric field gradients (20 atoms, 200 k-points): 6 s on 16 vCPUs (AMD EPYC).", "r²SCAN single point (20 atoms, 200 k-points): 12 s on 16 vCPUs (Intel Xeon).", "Together these used 4.8 vCPU-minutes."]}}